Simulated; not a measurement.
{"formula": "Y3HfRh4", "space_group": "P4/mmm", "property": "orbital make-up of the electronic states", "method": {"name": "r²SCAN, with Löwdin's projections of the states", "program": "our DFT code", "known_error": "In our tests on 61 crystals, our DFT code and VASP agreed within 0.05 eV on a centre and 1 point on a share nine times in ten, but another choice of orbitals often changes a share by 10 to 60% of itself, and typically moves a centre by 0.1 eV, or by 0.3 for an early metal's d and 0.7 for a metal's p."}, "notes": ["Our DFT code projects the states on free atoms' orbitals, made orthogonal by Löwdin's method, and our own script averages over energy, so counts and shares are approximate.", "A shell's centre is the mean energy of the middle 80% of its filled states, over all its element's atoms, and its marks are the means around their 10% and 90% points. Its count includes its share of the bonds, so a formally empty shell has one too.", "Energies are from the Fermi level, and states are counted down to −12 eV, or −17 for Y 4d and Hf 5d. A shell may have gaps between its marks, so its centre is a mean and needn't be a level. Weight in a distant band can pull a mark far out, and the centre too.", "Densities of states are of both spins, and are converged to about 5%, except beside narrow peaks and in dips. Those at the Fermi level are averaged over about 0.1 eV, so beside a steep edge they take in its tail.", "The rest of the states lies in shells that aren't named, such as most elements' outer s, or in no orbital, as between the atoms. Most metals' empty p shells aren't projected on, so their neighbours' counts and shares take in part of that weight.", "The d shell of Y is wide enough to take in part of the neighbours' states, so its weight in the filled states and at the Fermi level can be too high.", "These states are calculated without spin–orbit coupling, which would split Hf 5d."], "values": {"filled_shells": {"Y 4d": {"electrons_per_atom": 2.0, "centre_eV": -2.62, "lower_mark_eV": -4.0, "upper_mark_eV": -0.7}, "Hf 5d": {"electrons_per_atom": 2.8, "centre_eV": -3.21, "lower_mark_eV": -4.6, "upper_mark_eV": -0.9}, "Rh 4d": {"electrons_per_atom": 8.4, "centre_eV": -2.72, "lower_mark_eV": -3.9, "upper_mark_eV": -1.5}}, "states_at_the_fermi_level_per_eV_per_atom": 0.51, "mean_states_per_eV_per_atom_in_ranges_from_the_fermi_level": {"−1.5 to 0 eV": 0.46, "−0.3 to 0 eV": 0.47, "0 to 0.3 eV": 0.56, "0 to 1.5 eV": 0.76}, "shares_at_the_fermi_level_percent": {"Rh 4d": 44, "Y 4d": 24, "Hf 5d": 13, "the rest": 20}, "states_at_the_fermi_level_per_eV_per_atom_of_its_element": {"Y 4d": 0.32, "Hf 5d": 0.52, "Rh 4d": 0.44}}, "structure": {"cell": {"a": 3.339, "c": 13.823}, "sites": [["Y", "1a", 0, 0, 0], ["Y", "2g", 0, 0, 0.2532], ["Hf", "1b", 0, 0, 0.5], ["Rh", "2h", 0.5, 0.5, 0.1285], ["Rh", "2h", 0.5, 0.5, 0.3915]], "relaxed_in": "r²SCAN", "starting_structure": "a calculated one from the Alexandria database"}, "ground_state": {"method": "r²SCAN", "program": "our DFT code", "energy_above_hull_meV_per_atom": 6, "magnetic_order": "none"}, "notes_on_the_results": {"notes": ["Within 1.5 eV of the Fermi level the density of states, per eV and atom and averaged over about 0.1 eV, is highest (1.02) at +1.10 eV. Within 1.5 eV of the Fermi level it is lowest (0.35) at −0.70 eV."]}, "run_times": {"this_property": ["Our DFT code, r²SCAN single point with density of states (8 atoms, 363 k-points, 2,000-point k-mesh for the density of states): 15 s on 16 vCPUs (AMD EPYC)."]}}